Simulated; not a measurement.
{"formula": "Bi3ScO6", "space_group": "P2_1/c", "property": "orbital make-up of the electronic states", "method": {"name": "r²SCAN, with Löwdin's projections of the states", "program": "our DFT code", "known_error": "In our tests on 61 crystals, our DFT code and VASP agreed within 0.05 eV on a centre and 1 point on a share nine times in ten, but another choice of orbitals often changes a share by 10 to 60% of itself, and typically moves a centre by 0.1 eV, or by 0.3 for an early metal's d and 0.7 for a metal's p."}, "notes": ["Our DFT code projects the states on free atoms' orbitals, made orthogonal by Löwdin's method, and our own script averages over energy, so counts and shares are approximate.", "A shell's centre is the mean energy of the middle 80% of its filled states, over all its element's atoms, and its marks are the means around their 10% and 90% points. Its count includes its share of the bonds, so a formally empty shell has one too.", "What a shell has below the lowest energy that is counted, as in the 2s bands of N, O and F, is left out, so its count can be short.", "Energies are from the valence-band top, and states are counted down to −12 eV, or −17 for Bi 6s. A shell may have gaps between its marks, so its centre is a mean and needn't be a level. Weight in a distant band can pull a mark far out, and the centre too.", "The shares of the highest filled and the lowest empty state are means over any states that are degenerate with them. Those within 0.3 eV can differ, since a flatter band nearby can outweigh that state.", "The rest of the states lies in shells that aren't named, such as most elements' outer s, or in no orbital, as between the atoms. Most metals' empty p shells aren't projected on, so their neighbours' counts and shares take in part of that weight.", "The d shell of Sc is wide enough to take in part of the neighbours' states, so its weight in the filled states can be too high.", "These states are calculated without spin–orbit coupling, which would split Bi 6p.", "The remaining notes are on the crystal's structure and ground state.", "With spin–orbit coupling a gap in r²SCAN is usually too narrow, so it needn't be nearer the real one than the gap without."], "caution": "The crystal's structure or ground state is in some doubt; see the notes after the results.", "values": {"filled_shells": {"Bi 6s": {"electrons_per_atom": 1.8, "centre_eV": -8.34, "lower_mark_eV": -10.1, "upper_mark_eV": -0.6}, "Bi 6p": {"electrons_per_atom": 1.3, "centre_eV": -3.87, "lower_mark_eV": -5.0, "upper_mark_eV": -1.9}, "Sc 3d": {"electrons_per_atom": 1.2, "centre_eV": -3.04, "lower_mark_eV": -5.6, "upper_mark_eV": -0.9}, "O 2p": {"electrons_per_atom": 5.0, "centre_eV": -2.64, "lower_mark_eV": -5.1, "upper_mark_eV": -0.8}}, "shares_within_0.3_eV_of_the_valence_band_top_percent": {"O 2p": 74, "Bi 6s": 17, "Bi 6p": 4, "Sc 3d": 2, "the rest": 3}, "shares_within_0.3_eV_of_the_conduction_band_bottom_percent": {"Bi 6p": 60, "O 2p": 17, "Sc 3d": 7, "Bi 6s": 1, "the rest": 15}, "shares_of_the_highest_filled_state_percent": {"O 2p": 79, "Bi 6s": 17, "Bi 6p": 2, "the rest": 2}, "shares_of_the_lowest_empty_state_percent": {"Bi 6p": 62, "O 2p": 13, "Sc 3d": 9, "the rest": 17}}, "structure": {"cell": {"a": 5.677, "b": 6.205, "c": 10, "beta": 123.83}, "sites": [["Bi", "2a", 0, 0, 0], ["Bi", "4e", 0.2321, 0.0329, 0.7446], ["Sc", "2d", 0.5, 0, 0.5], ["O", "4e", 0.1209, 0.1641, 0.4425], ["O", "4e", 0.2793, 0.6994, 0.4275], ["O", "4e", 0.4105, 0.0567, 0.2653]], "relaxed_in": "r²SCAN", "starting_structure": "a calculated one from the Alexandria database"}, "ground_state": {"method": "r²SCAN", "program": "our DFT code", "energy_above_hull_meV_per_atom": 72, "magnetic_order": "none"}, "notes_on_the_results": {"notes": ["The remaining notes are on the crystal's structure and ground state.", "Another structure of this formula, one from Alexandria in space group R-3, lies 13 meV per atom below the crystal.", "Without spin–orbit coupling, a wide gap in r²SCAN of an oxide of Bi is typically within about 10% of the measured edge of absorption."]}, "run_times": {"this_property": ["Our DFT code, r²SCAN single point with density of states (20 atoms, 60 k-points, 630-point k-mesh for the density of states): 36 s on 16 vCPUs (AMD EPYC)."]}}